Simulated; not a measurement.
{"formula": "LiGe2N3", "space_group": "Cmc2_1", "property": "electronic permittivity and Born charges", "method": {"name": "HSE06 perturbation theory, with the ions held, on the structure from r²SCAN", "program": "dft", "known_error": "In our tests of HSE06 on 19 crystals without moments, the electronic permittivity was typically 2% from the measured one, and at worst 35% too low."}, "notes": ["The indices and the reflectance, at normal incidence, hold well below the gap and above the vibrations, and the polarisability is by Clausius and Mossotti's relation. A single permittivity is a mean over directions, and the single index and the reflectance follow from the mean electronic permittivity. The principal indices are listed lowest first, and the birefringence is their spread.", "Tensors have x along a and y in the plane of a and b, and a Born tensor is that of the atom at its site's listed position, with a row for each direction of the field. An element's sites are numbered in the structure's order.", "The structure's stability wasn't tested in HSE06.", "The remaining notes are on the crystal's structure and ground state.", "The gap in r²SCAN is typically 20 to 30% too narrow, by our tests."], "structure": {"cell": {"a": 9.542, "b": 5.514, "c": 5.046}, "sites": [["Li", "4a", 0, 0.158, 0], ["Ge", "8b", 0.1635, 0.3332, 0.4952], ["N", "4a", 0, 0.2016, 0.5971], ["N", "8b", 0.1874, 0.3518, 0.1269]], "relaxed_in": "r²SCAN", "starting_structure": "a calculated one from the Materials Project"}, "values": {"electronic_permittivity": 4.61, "refractive_index": 2.15, "principal_refractive_indices": [2.114, 2.161, 2.166], "birefringence": 0.052, "reflectance_below_the_gap": 0.133, "electronic_polarisability_Å3_per_formula_unit": 8.65, "electronic_permittivity_tensor": [[4.69, 0, 0], [0, 4.47, 0], [0, 0, 4.67]], "born_charges_e": [{"site": "Li", "mean": 1.02, "tensor": [[0.96, 0, 0], [0, 1.05, -0.05], [0, 0.04, 1.04]]}, {"site": "Ge", "mean": 3.26, "tensor": [[3.38, 0.41, -0.26], [-0.39, 3.08, -0.09], [0.25, 0.06, 3.31]]}, {"site": "N1", "mean": -2.37, "tensor": [[-3.24, 0, 0], [0, -1.94, 0.05], [0, -0.02, -1.92]]}, {"site": "N2", "mean": -2.58, "tensor": [[-2.24, 0.42, 0.39], [0.56, -2.64, 0.1], [0.27, 0.19, -2.87]]}]}, "ground_state": {"method": "r²SCAN", "program": "dft", "energy_above_hull_meV_per_atom": 0, "magnetic_order": "none"}, "run_times": {"this_property": ["HSE06 single point (12 atoms, 3×3×3 k-mesh): 9 s on 16 vCPUs (AMD EPYC).", "HSE06 DFPT permittivity and Born charges with their ground state (12 atoms, 3×3×3 k-mesh, further k-points of its own for the field's response): 33 s on 16 vCPUs (AMD EPYC).", "Together these used 11 vCPU-minutes."]}}